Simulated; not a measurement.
{"formula": "Y3Co2Ge4", "space_group": "C2/m", "property": "electric field gradients and quadrupole couplings", "method": {"name": "r²SCAN", "program": "dft", "known_error": "In our tests on 74 crystals, none a known magnet or with a U, 83 quadrupole couplings lay typically 10% from the measured ones, but small ones can be far off, and in four salts with nearly degenerate d orbitals Fe's Mössbauer splittings were mostly 1.6 to 3 times too large."}, "notes": ["The gradients are for atoms at rest. Vzz is the tensor's principal value of largest size. A coupling is the size of eQVzz/h, for the isotope's tabulated quadrupole moment Q (Stone, IAEA, INDC(NDS)-0833, 2021). A site's number counts its element's sites in the structure's order.", "The gradients are those of the magnetic state, whose order, uneven filling of the orbitals or slight distortion can give a site a gradient or an asymmetry that the structure's symmetry forbids. Where it makes a site's atoms differ, the largest is given. An NQR line leaves out the hyperfine field of that order, which would split it.", "The remaining notes are on the crystal's structure and ground state.", "r²SCAN puts the magnetic metals Cr, Fe and Co too low in energy beside many of their compounds, so one that has been made can seem unstable, most of all where that element is among its competing phases.", "r²SCAN can give a metal moments that are too large, or that the real one lacks, and can choose the wrong order."], "caution": "Some of these results are doubtful; see the notes after them.", "structure": {"cell": {"a": 10.63, "b": 4.159, "c": 8.05, "beta": 107.89}, "sites": [["Y", "2a", 0, 0, 0], ["Y", "4i", 0.3753, 0, 0.3081], ["Co", "4i", 0.3111, 0, 0.6339], ["Ge", "4i", 0.098, 0, 0.4007], ["Ge", "4i", 0.29, 0, 0.9206]], "relaxed_in": "r²SCAN", "starting_structure": "a calculated one from the Materials Project"}, "values": {"sites": {"Y1": {"Vzz_1e21_V_per_m2": 0.76, "asymmetry": 0.24}, "Y2": {"Vzz_1e21_V_per_m2": -2.0, "asymmetry": 0.37}, "Co": {"Vzz_1e21_V_per_m2": 4.8, "asymmetry": 0.89, "Vzz_axis": "at 86° to its shortest bond (to Ge)", "isotope": "59Co", "quadrupole_coupling_size_MHz": 48.7, "highest_NQR_line_MHz": 9.54}, "Ge1": {"Vzz_1e21_V_per_m2": 10.1, "asymmetry": 0.86, "isotope": "73Ge", "quadrupole_coupling_size_MHz": 47.7, "highest_NQR_line_MHz": 7.45}, "Ge2": {"Vzz_1e21_V_per_m2": -12.6, "asymmetry": 0.18, "isotope": "73Ge", "quadrupole_coupling_size_MHz": 59.8, "highest_NQR_line_MHz": 9.94}}}, "ground_state": {"method": "r²SCAN", "program": "dft", "energy_above_hull_meV_per_atom": 19, "magnetic_order": "antiferromagnetic"}, "notes_on_the_results": {"notes": ["By Löwdin's projections, Co's d orbitals hold 7.89 electrons, and dxy + dx²−y² − (dxz + dyz)/2 − dz² is +0.11, with z along the axis of Vzz. These counts move charge from anions to cations, so they compare only between sites with like neighbours, and to about 0.03 electron. A positive imbalance makes Vzz more positive, but uneven p orbitals, which aren't counted, often outweigh it.", "At Y1, Y2, Ge1 and Ge2, a coarser mesh of k-points may change the gradient by up to a quarter, or by 0.04 × 10²¹ V/m² where it is small.", "Where the asymmetry is near 1, Vzz's sign and axis say little."]}, "run_times": {"this_property": ["r²SCAN single point with electric field gradients, 2 runs (18 atoms, spin-polarised): 63 s (270 k-points) and 2.5 min (616 k-points) on 16 vCPUs (AMD EPYC).", "r²SCAN single point (18 atoms, 288 k-points, spin-polarised): 3.2 min on 16 vCPUs (AMD EPYC).", "Together these used 1.8 vCPU-hours."]}}